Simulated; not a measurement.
{"formula": "Sm2ReC2", "space_group": "Pnma", "property": "electric field gradients and quadrupole couplings", "method": {"name": "r²SCAN", "program": "our DFT code", "known_error": "In our tests on 74 crystals, 83 quadrupole couplings of various elements lay typically 10% from the measured ones, and within 25% four times in five, though small ones can be far off."}, "notes": ["The gradients are for atoms at rest. Vzz is the tensor's principal value of largest size. A coupling is the size of eQVzz/h, for the isotope's tabulated quadrupole moment Q (Stone, IAEA, INDC(NDS)-0833, 2021). A site's number counts its element's sites in the structure's order. The gradients are calculated with harder PAW data than usual, which can change the gradients at elements other than Re by about a tenth.", "Spin–orbit coupling is left out, which can move the gradients at and beside Re. In our tests it moved some heavy elements' by next to nothing, and Bi's in Bi₂Se₃ by over half.", "In our tests on five metals of lanthanides with 4f in the core, each relaxed in both codes, our DFT code's and VASP's gradients at atoms other than the lanthanide and Pt differed by up to a quarter, and small ones and their asymmetries by more.", "Any hyperfine field from the 4f moments of Sm is left out.", "The remaining notes are on the crystal's structure and ground state.", "Sm is calculated as trivalent, with its 4f electrons held in the core, so their moment and levels are left out. Its PAW file is pslibrary's, regenerated with an added f projector that was set by agreement with VASP.", "The ground state's values with spin–orbit coupling are our DFT code's without it, plus the changes that VASP finds in r²SCAN, since our DFT code can't add it with our PAW files that hold 4f electrons in the core."], "caution": "Some of these results are doubtful; see the notes after them.", "structure": {"cell": {"a": 6.644, "b": 5.262, "c": 10.067}, "sites": [["Sm", "4c", 0.0283, 0.25, 0.2138], ["Sm", "4c", 0.1855, 0.25, 0.5526], ["Re", "4c", 0.2276, 0.25, 0.8599], ["C", "4c", 0.3147, 0.25, 0.04], ["C", "4c", 0.4621, 0.25, 0.7414]], "relaxed_in": "r²SCAN", "starting_structure": "a calculated one from the Materials Project"}, "values": {"sites": {"Sm1": {"Vzz_1e21_V_per_m2": null}, "Sm2": {"Vzz_1e21_V_per_m2": null}, "Re": {"Vzz_1e21_V_per_m2": -42.6, "asymmetry": 0.88, "Vzz_axis": "at 25° to its shortest bond (to C)", "isotope": "187Re", "quadrupole_coupling_size_MHz": 1999, "highest_NQR_line_MHz": 540}, "C1": {"Vzz_1e21_V_per_m2": -2.68, "asymmetry": 0.42}, "C2": {"Vzz_1e21_V_per_m2": -3.01, "asymmetry": 0.74}}}, "ground_state": {"method": "r²SCAN", "program": "our DFT code", "energy_above_hull_meV_per_atom": 0, "magnetic_order_without_4f_moments": "none"}, "notes_on_the_results": {"notes": ["In 10²¹ V/m², Vzz comes out as +20.6 (asymmetry 0.84) at Sm1 and +8.44 (asymmetry 0.35) at Sm2. That isn't given as a value, since the 4f electrons are frozen as a round shell, which leaves out their own gradient.", "By Löwdin's projections, Re's d orbitals hold 5.71 electrons, and dxy + dx²−y² − (dxz + dyz)/2 − dz² is +0.25, with z along the axis of Vzz. These counts move charge from anions to cations, so they compare only between sites with like neighbours, and to about 0.03 electron. A positive imbalance makes Vzz more positive, but uneven p orbitals, which aren't counted, often outweigh it.", "At C1 and C2, a coarser mesh of k-points may change the gradient by up to a quarter, or by 0.04 × 10²¹ V/m² where it is small.", "Where the asymmetry is near 1, Vzz's sign and axis say little."]}, "run_times": {"this_property": ["Our DFT code, r²SCAN single point with electric field gradients, 2 runs (20 atoms, 800 eV cutoff): 41 s (240 k-points) and 71 s (560 k-points) on 16 vCPUs (AMD EPYC).", "Our DFT code, r²SCAN single point (20 atoms, 240 k-points): 29 s on 16 vCPUs (AMD EPYC).", "Together these used 38 vCPU-minutes."]}}